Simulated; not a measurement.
{"formula": "BaErFe4O7", "space_group": "C2", "property": "altermagnetism and spin splitting", "method": {"name": "r²SCAN+U (U = 2.5 eV on Fe)", "program": "our DFT code", "known_error": "Its classing of a given order agreed with a second analysis for all 137 antiferromagnets in our tests, so it is as sure as the calculated order and structure."}, "notes": ["These values belong to the calculated collinear order, which may well not be the real one, and another order would have others.", "The class leaves out the moments of the 4f electrons that are held in the core, and so holds only while those have no order of their own.", "The remaining notes are on the crystal's structure and ground state.", "Er is calculated as trivalent, with its 4f electrons held in the core, so their moment and levels are left out. Its PAW file is pslibrary's, regenerated with an added f projector that was set by agreement with VASP.", "In our tests on oxides, the gap in r²SCAN with a U missed measured ones by 0.5 eV on average, and was about as often too wide as too narrow.", "r²SCAN+U can choose the wrong magnetic order, or give one to a crystal that really has none.", "With a U, an order of the d orbitals can distort a crystal far more than it really does."], "caution": "The crystal's structure or ground state is in some doubt; see the notes after the results.", "values": {"is_altermagnet_without_4f_moments": false, "largest_spin_moment_within_a_sphere_without_4f_moments_μB": 3.54, "best_other_order_less_best_altermagnet_meV_per_magnetic_atom": -126}, "structure": {"cell": {"a": 8.521, "b": 9.357, "c": 6.022, "beta": 132.42}, "sites": [["Ba", "2a", 0, 0, 0], ["Er", "2b", 0, 0.7479, 0.5], ["Fe", "4c", 0.0233, 0.354, 0.7465], ["Fe", "4c", 0.2452, 0.6123, 0.2606], ["O", "2a", 0, 0.4788, 0], ["O", "2b", 0, 0.5038, 0.5], ["O", "2b", 0, 0.9839, 0.5], ["O", "4c", 0.2001, 0.2235, 0.4104], ["O", "4c", 0.2004, 0.7703, 0.9988]], "relaxed_in": "r²SCAN+U (U = 2.5 eV on Fe)", "starting_structure": "a calculated one from the Materials Project"}, "ground_state": {"method": "r²SCAN+U", "program": "our DFT code", "energy_above_hull_meV_per_atom": 47, "magnetic_order_without_4f_moments": "antiferromagnetic"}, "notes_on_the_results": {"notes": ["In the calculated order, spins are parallel out to 2.72 Å, and opposed in all of the Fe1–Fe2 pairs at 3.02 Å and in all of the Fe2–Fe2 pairs at 3.10 Å. An element's sites are numbered as they come in the structure. The real crystal's pattern can be another.", "It isn't an altermagnet, since a translation takes one spin's atoms to the other's, which makes the two spins' bands the same at every k-point. Of the orders that were searched, the best altermagnet lies 126 meV per Fe higher. That compares the best order of each sort on the structure and k-points of the search's rougher runs, and so leaves out what each gains by relaxing.", "The remaining notes are on the crystal's structure and ground state.", "The crystal's relaxation began in space group I-4 with 13 atoms in the primitive cell, and didn't keep that symmetry.", "The lowest calculated mixture of competing phases rests on the fitted energy of Fe, with which that metal's compounds are usually off by 0.1 eV for each of its atoms, and seldom by over 0.3. Alloys and other metal-rich compounds of Fe are left out in r²SCAN+U, and one of them might lower the mixture."]}}